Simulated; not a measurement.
{"formula": "CuInS2", "space_group": "Pna2_1", "property": "Seebeck coefficient against doping and temperature", "of": {"carriers": "holes"}, "method": {"name": "Boltzmann equation at a constant relaxation time, on r²SCAN's bands with spin–orbit coupling", "program": "The DFT code and BoltzTraP2 26.3.1", "known_error": "In our tests on 18 doped crystals with gaps under 1 eV in r²SCAN, it missed 76 measured coefficients by 24 μV/K in the median, and nine in ten by under 100."}, "notes": ["BoltzTraP2 interpolated the bands from 122 k-points that symmetry leaves distinct, and misses further points near the edges by about 1 meV.", "The undoped values hang on the gap, and the coefficient above all on the assumption that electrons and holes have the same relaxation time. At 300 K they hold only for a perfect crystal, since a real one's defects can outnumber so few carriers.", "Each mass is that of one parabolic band with as many holes and the same conductivity or Seebeck coefficient. Those are of the holes alone, and count the undoped crystal's own among them.", "The values without an axis are for grains of all orientations side by side.", "While one sign of carrier conducts, the coefficient depends on how the relaxation time changes with energy, and not on its length. The second set of values has scattering in proportion to the density of states, which in doped crystals missed measurements by more, nearly always falling short, and sometimes had the wrong sign.", "Doping only moves the Fermi level in the static crystal's bands, which is crude at 10²¹ per cm³. Phonon drag and polarons are left out, and whether the crystal can be so doped or so heated isn't calculated.", "The remaining notes are on the crystal's structure and ground state.", "r²SCAN puts Cu's and Ag's filled d levels too high, so such a compound's gap is typically 0.6 to 1.1 eV too narrow, and can close."], "caution": "Some of these results are doubtful; see the notes after them.", "structure": {"cell": {"a": 6.769, "b": 7.797, "c": 6.432}, "sites": [["Cu", "4a", 0.0839, 0.1255, 0], ["In", "4a", 0.0869, 0.624, 0.002], ["S", "4a", 0.0714, 0.1117, 0.6425], ["S", "4a", 0.0925, 0.6389, 0.6143]], "relaxed_in": "r²SCAN", "starting_structure": "a calculated one from the Open Quantum Materials Database"}, "values": {"net_doping_per_cm3": [1e+18, 1e+19, 1e+20, 1e+21], "seebeck_coefficient_microvolt_per_K": {"300 K": [583, 388, 208, 78], "600 K": [-102, 456, 304, 131], "900 K": [-176, 17, 337, 168]}, "seebeck_coefficient_with_scattering_by_density_of_states_microvolt_per_K": {"300 K": [435, 267, 126, 42], "600 K": [-340, -312, 187, 76], "900 K": [-183, -248, -193, 92]}, "seebeck_coefficient_by_axis_microvolt_per_K": {"a": {"300 K": [584, 388, 206, 75], "600 K": [-98, 453, 299, 126], "900 K": [-174, 17, 332, 162]}, "b": {"300 K": [571, 377, 201, 75], "600 K": [-94, 448, 294, 120], "900 K": [-177, 11, 324, 153]}, "c": {"300 K": [596, 400, 217, 84], "600 K": [-114, 468, 317, 144], "900 K": [-177, 22, 354, 184]}}, "conductivity_over_relaxation_time_1e18_per_ohm_m_s": {"300 K": [0.018, 0.18, 1.7, 16], "600 K": [0.072, 0.17, 1.6, 15], "900 K": [0.65, 0.42, 1.5, 13]}, "conductivity_over_relaxation_time_by_axis_1e18_per_ohm_m_s": {"a": {"300 K": [0.017, 0.17, 1.7, 15], "600 K": [0.068, 0.16, 1.6, 14], "900 K": [0.6, 0.39, 1.4, 12]}, "b": {"300 K": [0.02, 0.2, 1.8, 16], "600 K": [0.071, 0.17, 1.7, 15], "900 K": [0.63, 0.4, 1.4, 12]}, "c": {"300 K": [0.017, 0.17, 1.7, 18], "600 K": [0.078, 0.18, 1.7, 17], "900 K": [0.72, 0.47, 1.7, 16]}}, "undoped_seebeck_coefficient_microvolt_per_K": {"300 K": -559, "600 K": -270, "900 K": -185}, "undoped_seebeck_coefficient_with_scattering_by_density_of_states_microvolt_per_K": {"300 K": -600, "600 K": -276, "900 K": -174}, "undoped_seebeck_coefficient_by_axis_microvolt_per_K": {"a": {"300 K": -555, "600 K": -267, "900 K": -182}, "b": {"300 K": -546, "600 K": -267, "900 K": -185}, "c": {"300 K": -574, "600 K": -276, "900 K": -186}}, "undoped_conductivity_over_relaxation_time_1e18_per_ohm_m_s": {"300 K": 0.0011, "600 K": 0.12, "900 K": 0.71}, "undoped_conductivity_over_relaxation_time_by_axis_1e18_per_ohm_m_s": {"a": {"300 K": 0.001, "600 K": 0.12, "900 K": 0.66}, "b": {"300 K": 0.001, "600 K": 0.12, "900 K": 0.69}, "c": {"300 K": 0.0011, "600 K": 0.13, "900 K": 0.79}}, "undoped_carriers_of_each_sign_per_cm3": {"300 K": 3700000000000000.0, "600 K": 5.3e+17, "900 K": 3.8e+18}, "fermi_level_below_the_valence_band_top_eV": {"300 K": [-0.1, -0.03, 0.04, 0.17], "600 K": [-0.26, -0.15, -0.02, 0.14], "900 K": [-0.35, -0.28, -0.1, 0.11]}, "conductivity_mass_in_electron_masses": {"300 K": [1.6, 1.6, 1.6, 1.7], "600 K": [1.7, 1.7, 1.7, 1.8], "900 K": [1.9, 1.9, 1.9, 2.1]}, "seebeck_mass_in_electron_masses": {"300 K": [2.0, 2.0, 2.2, 2.7], "600 K": [2.4, 2.4, 2.4, 2.5], "900 K": [2.4, 2.4, 2.4, 2.4]}, "highest_power_factor_over_relaxation_time_1e10_W_per_m_K2_s": {"300 K": 10, "600 K": 27, "900 K": 38}, "doping_at_that_power_factor_per_cm3": {"300 K": 7e+20, "600 K": 8e+20, "900 K": 1e+21}, "seebeck_coefficient_at_that_power_factor_microvolt_per_K": {"300 K": 94, "600 K": 147, "900 K": 168}, "with_a_coefficient_of_at_least_100_microvolt_per_K": {"highest_power_factor_over_relaxation_time_1e10_W_per_m_K2_s": {"300 K": 10}, "doping_at_that_power_factor_per_cm3": {"300 K": 6e+20}, "seebeck_coefficient_at_that_power_factor_microvolt_per_K": {"300 K": 101}}, "gap_of_these_bands_eV": 0.38}, "ground_state": {"method": "r²SCAN", "program": "dft", "energy_above_hull_meV_per_atom": 0, "magnetic_order": "none"}, "notes_on_the_results": {"notes": ["The undoped crystal's own electrons and holes change the coefficient by 10 μV/K or more up to 10¹⁹ per cm³ at 600 K and up to 10²⁰ at 900 K, and the second set's often at heavier doping and lower temperature too. Those values, of which some even have their sign reversed, hang on the gap, and on giving electrons and holes the same relaxation time. r²SCAN usually makes a gap too narrow. HSE06 gives these bands a gap of 1.21 eV.", "The bands have a gap of 0.38 eV, against a gap of 0.40 eV without spin–orbit coupling.", "Within 0.3 eV of their top, the valence bands have maxima at Γ (one valley), at Γ (one valley, 0.04 eV lower) and at Γ (one valley, in one spin–orbit branch, 0.10 eV lower). Where the coupling parts the spins, a valley that is named for a point may lie beside it.", "The highest power factor is sought among the dopings of 10¹⁷ to 10²¹ per cm³ that give the coefficient the carriers' own sign, and leave the Fermi level within 0.5 eV of the gap. At 900 K it is still rising at one of those limits. At 300 K its coefficient is under 100 μV/K in size, so the carriers' own conduction of heat would leave a poor thermoelectric."]}, "run_times": {"this_property": ["r²SCAN+SOC single point with band energies, 4 runs (16 atoms, 54 k-points): from 33 s (bands at 27 k-points) to 63 s (bands at 58 k-points) on 16 vCPUs (AMD EPYC), summing to 3.0 min.", "BoltzTraP2, band interpolation and Boltzmann transport (16 atoms, 22 bands, 122 irreducible k-points): 9 s on 4 vCPUs (Intel Xeon).", "BoltzTraP2, band interpolation and search for valleys (16 atoms, 22 bands, 122 irreducible k-points): 5 s on 4 vCPUs (Intel Xeon).", "Together these used 49 vCPU-minutes."]}}